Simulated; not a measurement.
{"formula": "ErAuSn", "space_group": "F-43m", "property": "infrared spectrum", "method": {"name": "r²SCAN, from the harmonic vibrations at Γ and the Born charges", "program": "our DFT code", "known_error": "In our tests of r²SCAN on 200 measured infrared and Raman lines of 41 crystals, half of the frequencies were within 1.6% and nine in ten within 7%, soft ones worst, but no intensity was compared with a measurement; none of those tests used our PAW files with 4f in the core."}, "notes": ["By symmetry, the optical modes are 2T2, seen in both Raman and infrared spectra.", "The lines are at their harmonic, transverse frequencies. Stability away from Γ wasn't calculated. Intensities are areas, averaged over directions and for a mole of the formula as it's written. A relative one has the largest as 100. Only the main shares of the kinetic energy are given.", "The remaining notes are on the crystal's structure and ground state.", "Er is calculated as trivalent, with its 4f electrons held in the core, so their moment and levels are left out. Its PAW file is pslibrary's, regenerated with an added f projector that was set by agreement with VASP.", "In an intermetallic compound, boride, carbide or silicide of a transition metal, the gap in r²SCAN can be too wide as well as too narrow.", "With spin–orbit coupling a gap in r²SCAN is usually too narrow, so it needn't be nearer the real one than the gap without.", "The ground state's values with spin–orbit coupling are our DFT code's without it, plus the changes that VASP finds in r²SCAN, since our DFT code can't add it with our PAW files that hold 4f electrons in the core."], "caution": "Some of these results are doubtful; see the notes after them.", "values": {"infrared_active_lines": 2, "strongest_line_cm-1": null}, "structure": {"cell": {"a": 6.639}, "sites": [["Er", "4a", 0, 0, 0], ["Au", "4c", 0.25, 0.25, 0.25], ["Sn", "4b", 0.5, 0.5, 0.5]], "relaxed_in": "r²SCAN", "starting_structure": "a measured one from the Crystallography Open Database"}, "ground_state": {"method": "r²SCAN", "program": "our DFT code", "energy_above_hull_meV_per_atom": 0, "magnetic_order_without_4f_moments": "none"}, "notes_on_the_results": {"notes": ["In r²SCAN the gap is only 0.12 eV, under the 0.3 eV that we ask of an infrared spectrum. So the spectrum's numbers are only as calculated, and none but the number of lines counts as a value.", "The Born charges, as means over directions and each element's atoms, are 1.44 for Er, −1.55 for Au and 0.11 for Sn. A flat surface's strongest phonon polariton, at which the permittivity is −1, lies at 134 cm⁻¹.", "Spin–orbit coupling closes the gap in r²SCAN, so these values, which leave it out, may be far off."]}, "run_times": {"this_property": ["Our DFT code, r²SCAN DFPT Γ-point phonons, permittivity and Born charges with their ground state (3 atoms, 7×7×7 k-mesh, 10×10×10 non-uniform k-mesh for the field's response in a reduced basis): 67 s on 4 vCPUs (AMD EPYC)."]}}